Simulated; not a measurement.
{"formula": "La2InGa", "space_group": "Fm-3m", "property": "Bader charges", "method": {"name": "r²SCAN, with Bader's analysis of the density", "program": "our DFT code", "known_error": "In our tests on over 100 crystals, our DFT code's and VASP's mean charges of an element differed by 0.01 e in the median, and by about 0.3 e at most, in perchlorates, where our DFT code's match a calculation with all the electrons."}, "notes": ["A Bader charge is not an oxidation state: in a salt it's usually smaller, and in an alloy it also counts how the atoms share the space.", "Our own script averages the atoms' charges, and gives any maximum of the density on a bond between two like atoms of a non-metal or metalloid to those atoms.", "Electrons between the atoms, as in an electride, count as an atom's unless the density has a maximum there."], "structure": {"cell": {"a": 7.745}, "sites": [["La", "8c", 0.25, 0.25, 0.25], ["In", "4a", 0, 0, 0], ["Ga", "4b", 0.5, 0.5, 0.5]], "relaxed_in": "r²SCAN", "starting_structure": "a calculated one from the Alexandria database"}, "values": {"mean_charges_e": {"La": 1.2, "In": -1.22, "Ga": -1.18}, "mean_basin_volumes_Å3": {"La": 25.7, "In": 34.1, "Ga": 30.7}}, "ground_state": {"method": "r²SCAN", "program": "our DFT code", "energy_above_hull_meV_per_atom": 68, "magnetic_order": "none"}, "run_times": {"this_property": ["Our DFT code, r²SCAN single point with Bader charges (4 atoms, 12×12×12 k-mesh): 6 s on 4 vCPUs (AMD EPYC)."]}}